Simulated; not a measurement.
{"material": "amorphous SiO₂/largely crystalline HfO₂ with an oxide layer of Sc, at 3.6×10¹⁴ cations/cm²", "family": "thinner and thicker dipole layers between amorphous silica and largely crystalline hafnia", "design": {"dopant": "Sc", "codopant": null, "share": 50, "cations": 4}, "added_cations_1e14_per_cm2": {"Sc": 3.63}, "method": "Learned potentials made this structure. NEP89 quenched the two films, and PET-MAD relaxed them, and then, with every mass set to 25 u, melted the middle of the stack at 5000 K, held it at 3200 K for 4.5 ps, cooled it to 1400 K in 9 ps and then to 100 K, and relaxed it. r²SCAN at 500 eV (PAW, Γ point, dipole correction) then relaxed it for up to 12 steps, towards 0.12 eV/Å. Atoms tagged 0 stayed where the potentials put them, and those tagged 2 moved as one body. The undoped stacks' and crystalline oxides' values were calculated beforehand in the DFT code, with the same PAW files. A threshold shift is the vacuum step of a blank, which is the same stack with a layer of HfO₂, less this stack's. The blank's layer has as many cations as this one. What HSE06 adds to the blank is taken from a blank with eight. No cell was tested for whether bonds still join the silica to the hafnia.", "check_against_measurements": "At this dose the method failed its check. With La, Al and Y, mean shifts from the blank were 0.165 V off, where predicting no shift gives 0.166, though the three came out in the measured order. From the stack with no layer, which wasn't the check's zero, they were 0.05 V off. The measured values were interpolated or scaled from other doses, and the other elements and quantities are unchecked at this one. Measured with Sc alone, in other stacks: −0.05 V for a whole film of its oxide, with fixed charge taken out (Adachi et al., ECS Transactions 11(4), 157, 2007).", "limits": "There is no silicon channel, gate metal or fixed charge, and the layer was put at the interface by hand. The potentials have no explicit long-range electrostatics. PET-MAD's energies favour large dipoles more than r²SCAN's do, so it probably exaggerates differences between layers. The slab's free faces can set its gap. The melt's height is fixed by an assumed volume for each oxide, which the added thickness mostly repeats.", "note": "This is one small glass. Its step scatters from glass to glass by 0.6 to 1.2 V, depending on the layer, so only the mean of many is a prediction. A state's shares are as the DFT code divides it among the atoms, and another division would give other shares.", "zero_of_the_shifts": "The blank only adds HfO₂ to HfO₂, which should shift nothing, yet its vacuum step lies 0.21 ± 0.05 V from that of the stack with no layer, for an unknown cause. So the zero of these shifts is unsure by about that much, and those from the blank were mostly more negative than the measured ones. This layer's mean shift is negative from the blank and positive from the stack with no layer, so the calculation doesn't show which way it moves a threshold.", "threshold_shift_of_all_cells_V": {"mean": -0.007, "standard_error": 0.067, "cells": 128, "mean_from_the_stack_with_no_layer": 0.206}, "r2SCAN": {"vacuum_step_hafnia_less_silica_eV": -1.163, "slab_gap_eV": 4.161, "highest_filled_state_shares": {"O": 0.93, "Si": 0.02, "Hf": 0.01, "Sc": 0.05}, "lowest_empty_state_shares": {"O": 0.4, "Si": 0.0, "Hf": 0.59, "Sc": 0.01}, "threshold_shift_V": 0.163, "largest_force_left_eV_per_angstrom": 0.114, "dopants": {"Sc": {"effective_coordination_number": 4.42, "oxygen_bond_angstrom": 2.027, "share_of_its_oxygens_on_Si": 0.41, "share_of_its_oxygens_on_Hf": 0.71}}, "Si_O_Si_bridges": 42, "oxygens_on_one_Si": 12, "O_O_bonds": 0}, "structure_from_the_learned_potentials": {"cell_angstrom": [10.5, 10.5, 28.0], "elements": "O O Si O O O O Si Si O O Si O O O Si O O Si Si Si O O Si O O O Si O O Si Si O O O O O Si Si O O O Si Si O O Si O O Si O O O O O O O O O Si O Si Si O O O O Si Si O O Si O Hf O Hf O Hf Hf O O Hf Hf O O O O Hf O O O O O O O Hf O Hf O Hf O Hf O O Hf O O Hf O O O Hf O Hf O O O O O Hf O O O Hf O O O O Hf Hf O Hf Hf Hf O O O Hf O O O O O Hf Sc O Sc O Sc O O Sc O O", "tags": "0111010001010011100100100000110011000100101011101110101000011010111101111122111211212222112221121111121221112222222211111211121212211212222112221111111111", "positions_angstrom": [[2.293, 9.936, 7.369], [8.18, 9.668, 9.907], [5.673, 7.906, 13.799], [2.715, 5.292, 11.013], [10.026, 10.475, 7.575], [9.073, 6.344, 13.453], [7.614, 9.796, 6.266], [3.198, 8.731, 6.775], [0.568, 2.601, 8.842], [3.027, 9.742, 10.98], [9.346, 1.275, 5.478], [4.348, 9.708, 11.859], [1.461, 1.271, 8.85], [9.196, 4.045, 5.609], [6.006, 2.499, 11.758], [6.648, 6.11, 9.958], [6.314, 7.718, 10.167], [6.15, 9.936, 8.421], [1.002, 10.329, 8.269], [5.591, 2.99, 10.273], [3.392, 6.002, 7.651], [3.493, 7.612, 7.928], [5.895, 9.081, 14.928], [0.441, 7.893, 5.975], [5.853, 1.203, 6.46], [0.282, 7.858, 7.616], [1.754, 5.787, 7.718], [6.083, 5.442, 6.917], [7.927, 6.063, 11.095], [5.718, 10.055, 11.033], [0.398, 6.431, 8.427], [9.341, 2.633, 6.398], [6.095, 4.583, 10.258], [3.95, 2.971, 10.359], [2.081, 8.043, 5.703], [0.166, 2.857, 7.3], [4.703, 9.292, 6.293], [2.997, 4.175, 9.87], [6.062, 10.117, 6.805], [10.09, 9.16, 5.394], [10.278, 6.764, 17.851], [6.029, 2.026, 8.92], [4.217, 5.194, 14.668], [9.2, 10.286, 6.169], [0.461, 9.438, 9.597], [1.534, 3.745, 9.387], [10.106, 1.909, 11.414], [9.614, 5.577, 7.831], [10.087, 0.278, 11.478], [5.991, 2.962, 13.352], [9.861, 2.421, 9.882], [6.267, 6.156, 8.36], [5.197, 6.482, 14.447], [4.55, 5.86, 6.45], [1.099, 2.207, 12.048], [10.116, 6.56, 5.463], [7.469, 5.895, 6.144], [5.995, 3.833, 6.921], [8.076, 2.392, 7.378], [6.579, 9.324, 9.863], [1.501, 7.204, 12.412], [9.087, 5.544, 6.254], [9.65, 9.488, 10.576], [3.85, 4.76, 8.621], [0.361, 4.81, 11.967], [2.649, 5.361, 14.292], [7.062, 7.842, 12.962], [1.268, 6.034, 11.39], [6.465, 2.39, 7.403], [3.906, 0.277, 13.082], [0.53, 6.52, 9.995], [8.37, 7.208, 12.288], [6.379, 4.983, 18.78], [8.13, 0.76, 18.489], [4.656, 0.513, 20.597], [8.148, 1.774, 22.176], [2.557, 1.856, 18.16], [1.172, 5.49, 18.523], [2.847, 3.148, 16.614], [6.394, 2.926, 22.605], [4.975, 7.486, 17.552], [9.757, 8.63, 17.16], [9.894, 4.36, 21.074], [9.907, 1.648, 18.208], [4.655, 5.762, 20.591], [9.9, 0.484, 22.55], [1.144, 0.518, 20.592], [4.65, 7.022, 22.173], [2.208, 2.517, 14.919], [8.229, 10.016, 16.86], [9.903, 8.175, 22.603], [8.151, 8.49, 20.79], [4.652, 8.489, 20.784], [6.401, 9.859, 18.936], [4.396, 1.843, 16.447], [4.648, 1.775, 22.176], [0.014, 7.611, 15.459], [4.549, 5.714, 18.293], [5.973, 1.606, 14.233], [4.675, 0.339, 14.993], [4.563, 8.315, 12.694], [1.145, 1.775, 22.175], [8.55, 5.098, 16.49], [1.144, 3.242, 20.783], [1.147, 7.026, 22.17], [3.132, 8.832, 15.338], [1.166, 4.588, 16.718], [10.197, 5.607, 15.68], [6.404, 0.484, 22.548], [4.647, 3.236, 20.781], [2.897, 5.733, 22.535], [9.9, 9.612, 21.076], [8.143, 5.768, 20.592], [2.896, 4.356, 21.071], [8.145, 3.241, 20.785], [1.139, 5.766, 20.59], [7.198, 3.986, 13.635], [2.991, 4.44, 18.867], [4.746, 10.02, 16.984], [8.972, 4.369, 12.898], [2.999, 9.896, 18.958], [2.898, 8.172, 22.601], [10.3, 4.081, 14.366], [4.734, 0.927, 18.409], [9.87, 4.557, 19.028], [6.398, 5.733, 22.549], [2.609, 6.89, 18.133], [6.398, 8.174, 22.606], [3.129, 8.651, 17.299], [6.403, 9.608, 21.079], [8.156, 0.517, 20.594], [1.029, 0.574, 18.511], [8.272, 5.687, 18.352], [6.396, 4.359, 21.075], [4.224, 4.808, 16.336], [9.895, 2.926, 22.603], [2.898, 0.483, 22.543], [8.149, 7.022, 22.177], [2.896, 2.924, 22.601], [7.938, 7.561, 17.692], [9.831, 9.67, 18.986], [1.15, 8.492, 20.779], [9.894, 5.734, 22.545], [2.901, 9.608, 21.076], [1.589, 8.151, 14.158], [6.477, 1.869, 18.389], [1.626, 3.732, 13.485], [1.128, 9.566, 17.146], [1.86, 0.277, 12.227], [8.916, 2.516, 12.235], [4.664, 3.883, 13.774], [6.481, 8.821, 17.146], [1.089, 9.87, 13.637], [9.395, 8.254, 11.603]]}, "structure_after_r2SCAN": {"cell_angstrom": [10.5, 10.5, 28.0], "elements": "O O Si O O O O Si Si O O Si O O O Si O O Si Si Si O O Si O O O Si O O Si Si O O O O O Si Si O O O Si Si O O Si O O Si O O O O O O O O O Si O Si Si O O O O Si Si O O Si O Hf O Hf O Hf Hf O O Hf Hf O O O O Hf O O O O O O O Hf O Hf O Hf O Hf O O Hf O O Hf O O O Hf O Hf O O O O O Hf O O O Hf O O O O Hf Hf O Hf Hf Hf O O O Hf O O O O O Hf Sc O Sc O Sc O O Sc O O", "tags": "0111010001010011100100100000110011000100101011101110101000011010111101111122111211212222112221121111121221112222222211111211121212211212222112221111111111", "positions_angstrom": [[2.293, 9.936, 7.369], [8.221, 9.61, 9.826], [5.663, 7.899, 13.663], [2.724, 5.291, 10.997], [10.026, 10.475, 7.575], [9.086, 6.318, 13.412], [7.614, 9.796, 6.266], [3.198, 8.731, 6.775], [0.568, 2.601, 8.842], [3.101, 9.778, 10.824], [9.346, 1.275, 5.478], [4.388, 9.731, 11.75], [1.461, 1.271, 8.85], [9.196, 4.045, 5.609], [6.035, 2.462, 11.697], [6.658, 6.095, 9.948], [6.34, 7.705, 10.152], [6.15, 9.936, 8.421], [1.002, 10.329, 8.269], [5.587, 2.986, 10.247], [3.392, 6.002, 7.651], [3.493, 7.612, 7.928], [5.924, 9.082, 14.762], [0.441, 7.893, 5.975], [5.853, 1.203, 6.46], [0.282, 7.858, 7.616], [1.754, 5.787, 7.718], [6.083, 5.442, 6.917], [7.968, 6.033, 11.047], [5.799, 10.065, 11.005], [0.398, 6.431, 8.427], [9.341, 2.633, 6.398], [6.08, 4.582, 10.251], [3.945, 2.962, 10.348], [2.081, 8.043, 5.703], [0.166, 2.857, 7.3], [4.703, 9.292, 6.293], [2.997, 4.169, 9.862], [6.062, 10.117, 6.805], [10.09, 9.16, 5.394], [10.335, 6.733, 17.594], [6.029, 2.026, 8.92], [4.227, 5.175, 14.512], [9.2, 10.286, 6.169], [0.495, 9.428, 9.589], [1.532, 3.745, 9.382], [10.071, 1.885, 11.37], [9.614, 5.577, 7.831], [10.049, 0.266, 11.427], [6.024, 2.956, 13.269], [9.833, 2.421, 9.847], [6.267, 6.156, 8.36], [5.19, 6.471, 14.293], [4.55, 5.86, 6.45], [1.076, 2.206, 11.95], [10.116, 6.56, 5.463], [7.469, 5.895, 6.144], [5.995, 3.833, 6.921], [8.076, 2.392, 7.378], [6.618, 9.3, 9.835], [1.512, 7.225, 12.341], [9.087, 5.544, 6.254], [9.667, 9.458, 10.542], [3.85, 4.76, 8.621], [0.36, 4.812, 11.891], [2.66, 5.344, 14.142], [7.063, 7.794, 12.86], [1.278, 6.036, 11.352], [6.465, 2.39, 7.403], [3.943, 0.306, 12.95], [0.522, 6.544, 9.983], [8.396, 7.182, 12.238], [6.438, 4.974, 18.572], [8.214, 0.742, 18.259], [4.729, 0.502, 20.375], [8.221, 1.764, 21.954], [2.6, 1.838, 17.99], [1.236, 5.491, 18.308], [2.892, 3.143, 16.476], [6.467, 2.915, 22.383], [5.045, 7.475, 17.348], [9.821, 8.627, 16.943], [9.967, 4.35, 20.851], [9.984, 1.625, 17.973], [4.728, 5.752, 20.369], [9.974, 0.474, 22.328], [1.217, 0.508, 20.37], [4.723, 7.012, 21.951], [2.24, 2.48, 14.795], [8.296, 9.997, 16.634], [9.976, 8.165, 22.381], [8.224, 8.48, 20.568], [4.726, 8.479, 20.562], [6.482, 9.849, 18.725], [4.452, 1.853, 16.298], [4.722, 1.764, 21.954], [0.059, 7.633, 15.253], [4.612, 5.714, 18.095], [6.056, 1.599, 14.145], [4.718, 0.355, 14.856], [4.555, 8.32, 12.564], [1.218, 1.765, 21.952], [8.59, 5.075, 16.284], [1.218, 3.232, 20.561], [1.22, 7.015, 21.948], [3.208, 8.858, 15.174], [1.231, 4.591, 16.514], [10.237, 5.62, 15.502], [6.477, 0.474, 22.325], [4.72, 3.226, 20.559], [2.97, 5.722, 22.313], [9.974, 9.602, 20.854], [8.216, 5.758, 20.37], [2.969, 4.345, 20.848], [8.218, 3.231, 20.563], [1.212, 5.755, 20.368], [7.188, 4.028, 13.538], [3.051, 4.421, 18.642], [4.824, 10.021, 16.812], [8.973, 4.348, 12.808], [3.069, 9.881, 18.756], [2.971, 8.162, 22.379], [10.31, 4.035, 14.249], [4.827, 0.922, 18.232], [9.937, 4.557, 18.809], [6.471, 5.722, 22.327], [2.682, 6.884, 17.953], [6.471, 8.164, 22.384], [3.221, 8.64, 17.122], [6.476, 9.598, 20.856], [8.229, 0.507, 20.372], [1.092, 0.547, 18.296], [8.329, 5.673, 18.135], [6.469, 4.349, 20.853], [4.266, 4.801, 16.164], [9.968, 2.916, 22.381], [2.971, 0.473, 22.321], [8.222, 7.012, 21.955], [2.97, 2.914, 22.379], [8.007, 7.555, 17.502], [9.894, 9.651, 18.769], [1.223, 8.482, 20.557], [9.967, 5.724, 22.323], [2.974, 9.598, 20.854], [1.633, 8.219, 14.037], [6.564, 1.855, 18.186], [1.631, 3.702, 13.384], [1.204, 9.534, 16.947], [1.904, 0.305, 12.058], [8.889, 2.486, 12.202], [4.668, 3.853, 13.638], [6.556, 8.807, 16.937], [1.153, 9.934, 13.495], [9.419, 8.234, 11.576]]}, "run_times": ["melt and quench of 2 cells with the learned potential PET-MAD, 64 runs (154 atoms): 1,883 to 4,346 s each on 4 vCPUs (AMD EPYC, Intel Xeon).", "r²SCAN relaxation, 128 runs (154 atoms): 101 to 874 s each on 16 vCPUs (AMD EPYC, Intel Xeon).", "HSE06 single point, 4 runs (154 atoms): 328 to 434 s each on 16 vCPUs (AMD EPYC)."]}